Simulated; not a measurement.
{"material": "amorphous SiO₂/largely crystalline HfO₂ with an oxide layer of Ga", "family": "dipole layers between amorphous silica and largely crystalline hafnia", "design": {"dopant": "Ga", "codopant": null, "share": 50}, "added_cations_1e14_per_cm2": {"Ga": 7.26}, "method": "Learned potentials made this structure. NEP89 quenched the two films, and PET-MAD relaxed them, and then, with every mass set to 25 u, melted the middle of the stack at 5000 K, held it at 3200 K for 4.5 ps, cooled it to 1400 K in 9 ps and then to 100 K, and relaxed it. r²SCAN at 500 eV (PAW, Γ point, dipole correction) then relaxed it for up to 12 steps, towards 0.12 eV/Å. Atoms tagged 0 stayed where the potentials put them, and those tagged 2 moved as one body. The undoped stacks' and crystalline oxides' values were calculated beforehand in the DFT code, with the same PAW files. A threshold shift is the vacuum step of a blank, which is the same stack with a layer of HfO₂, less this stack's.", "check_against_measurements": "This method missed its check: for six elements, differences between mean shifts were 0.32 V off, where 0.25 was allowed and predicting no change gives 0.44. That supports a large change's direction, and not its size. The other quantities are unchecked. No measured shift was compared for Ga.", "limits": "There is no silicon channel, gate metal or fixed charge, and the layer was put at the interface by hand. The potentials have no explicit long-range electrostatics. PET-MAD's energies favour large dipoles more than r²SCAN's do, so it probably exaggerates differences between layers. The slab's free faces can set its gap. The melt's height is fixed by an assumed volume for each oxide, which the added thickness mostly repeats.", "note": "This is one small glass. Its step scatters from glass to glass by 0.6 to 1.2 V, depending on the layer, so only the mean of many is a prediction. A state's shares are as the DFT code divides it among the atoms, and another division would give other shares.", "zero_of_the_shifts": "The blank only adds HfO₂ to HfO₂, which should shift nothing, yet its vacuum step lies 0.26 ± 0.05 V from that of the stack with no layer, for an unknown cause. So the zero of these shifts is unsure by about that much, and those from the blank were mostly more negative than the measured ones.", "threshold_shift_of_all_cells_V": {"mean": 0.137, "standard_error": 0.067, "cells": 128, "mean_from_the_stack_with_no_layer": 0.402}, "r2SCAN": {"vacuum_step_hafnia_less_silica_eV": -2.394, "slab_gap_eV": 3.331, "highest_filled_state_shares": {"O": 0.94, "Si": 0.0, "Hf": 0.02, "Ga": 0.04}, "lowest_empty_state_shares": {"O": 0.45, "Si": 0.0, "Hf": 0.44, "Ga": 0.11}, "threshold_shift_V": 1.847, "largest_force_left_eV_per_angstrom": 0.114, "dopants": {"Ga": {"effective_coordination_number": 4.3, "oxygen_bond_angstrom": 1.896, "share_of_its_oxygens_on_Si": 0.15, "share_of_its_oxygens_on_Hf": 0.77}}, "Si_O_Si_bridges": 44, "oxygens_on_one_Si": 8, "O_O_bonds": 0}, "structure_from_the_learned_potentials": {"cell_angstrom": [10.5, 10.5, 29.0], "elements": "O O Si Si O O O O O Si O O O Si Si Si O O Si O Si O O Si O Si O Si O O O O O O O Si Si O Si O Si Si Si O O O Si Si O Si O O O O Si O O Si O O O O O O Si O O O O O Si O Hf O O O O Hf Hf Hf O O O O O Hf O Hf O Hf O O O O Hf Hf O O Hf O O O Hf Hf Hf O O O O Hf O O Hf O O Hf Hf O O O O O O O O Hf O Hf O O O O Hf O O O Hf Hf O Hf O O Hf O O Ga O Ga O Ga O Ga Ga O O O Ga O Ga O O Ga O O", "tags": "01011100010100111110101100111011011000000010000101000001101110110101001122121222111121212111222212121112122211222112112212211112111212212221121211111111111111111111", "positions_angstrom": [[4.548, 9.423, 6.465], [9.918, 3.52, 9.474], [1.286, 8.733, 9.074], [0.339, 2.281, 10.032], [5.515, 1.927, 14.342], [4.014, 2.039, 11.254], [8.358, 1.677, 8.635], [8.595, 7.397, 7.929], [8.01, 4.345, 7.74], [4.676, 5.467, 10.251], [7.079, 8.586, 5.976], [9.873, 1.506, 11.081], [4.397, 6.359, 8.852], [4.321, 5.8, 7.356], [6.943, 2.456, 13.757], [2.679, 2.351, 12.11], [9.032, 8.702, 10.183], [8.537, 5.446, 12.507], [9.812, 5.997, 11.669], [0.946, 1.65, 8.617], [9.38, 7.362, 9.313], [2.76, 8.645, 8.387], [5.968, 1.424, 9.862], [6.481, 6.042, 15.329], [8.089, 6.135, 5.749], [7.242, 4.876, 6.396], [7.769, 1.467, 12.743], [4.646, 2.382, 9.829], [2.435, 1.123, 13.085], [6.336, 0.711, 5.493], [6.618, 0.077, 16.193], [3.266, 5.572, 11.037], [6.229, 2.314, 7.533], [7.864, 2.63, 15.111], [6.053, 7.386, 16.174], [0.662, 1.818, 7.006], [0.393, 9.435, 6.399], [3.767, 2.085, 8.467], [6.037, 2.273, 5.935], [2.039, 2.406, 6.431], [8.977, 3.139, 8.204], [6.831, 1.205, 8.533], [10.14, 8.94, 11.377], [0.237, 0.528, 6.1], [6.647, 10.227, 7.912], [4.456, 2.57, 5.794], [3.451, 2.866, 7.05], [9.34, 1.061, 12.555], [1.895, 8.942, 5.958], [2.269, 5.235, 12.298], [9.952, 2.892, 6.922], [6.951, 3.549, 5.424], [3.434, 4.455, 7.332], [9.718, 8.455, 5.806], [8.378, 7.651, 6.341], [5.008, 3.959, 9.763], [1.612, 2.645, 10.912], [3.227, 8.516, 6.813], [9.578, 9.953, 12.477], [0.682, 5.147, 11.851], [2.71, 3.535, 16.317], [3.613, 6.975, 6.485], [6.604, 3.812, 12.912], [5.978, 5.822, 11.225], [6.135, 9.835, 6.415], [9.095, 6.047, 10.193], [0.512, 7.299, 9.251], [10.266, 7.5, 12.116], [0.296, 9.447, 8.012], [5.799, 5.492, 6.789], [6.902, 5.344, 12.51], [1.053, 9.38, 10.576], [1.384, 0.157, 22.047], [5.219, 8.911, 21.568], [0.107, 7.428, 16.002], [0.016, 0.161, 23.52], [1.024, 7.248, 19.859], [9.221, 1.906, 23.147], [1.383, 7.157, 22.046], [9.221, 8.905, 23.15], [7.987, 5.951, 16.043], [8.552, 2.018, 17.781], [6.346, 0.21, 19.853], [3.846, 7.179, 19.783], [5.264, 7.16, 23.526], [7.449, 7.083, 17.93], [8.076, 0.156, 23.575], [4.971, 1.744, 19.479], [2.496, 1.907, 21.763], [2.456, 7.076, 18.253], [10.284, 3.908, 15.868], [1.219, 8.994, 14.323], [0.016, 7.16, 23.52], [8.076, 3.657, 23.574], [3.968, 8.906, 23.151], [6.632, 7.157, 22.052], [6.622, 5.196, 18.154], [10.469, 5.413, 21.562], [9.666, 2.056, 15.765], [7.744, 1.907, 21.764], [3.195, 2.342, 18.78], [8.864, 8.576, 18.241], [9.996, 5.701, 16.56], [1.384, 3.657, 22.046], [4.979, 8.929, 19.494], [8.075, 7.156, 23.576], [5.264, 0.159, 23.524], [7.745, 5.408, 21.763], [2.534, 6.332, 13.418], [2.365, 0.556, 17.948], [7.746, 8.906, 21.764], [5.264, 3.659, 23.526], [3.968, 5.406, 23.152], [1.045, 5.352, 17.99], [1.06, 3.662, 19.904], [3.969, 1.906, 23.153], [7.939, 10.423, 17.833], [6.447, 7.127, 19.833], [10.469, 8.911, 21.563], [5.218, 5.412, 21.568], [1.14, 0.25, 19.845], [0.016, 3.658, 23.518], [2.823, 3.658, 23.574], [6.394, 8.938, 18.03], [1.598, 0.352, 16.023], [10.096, 1.986, 19.435], [6.046, 3.584, 19.976], [6.633, 0.156, 22.052], [9.133, 0.196, 19.536], [8.951, 3.706, 19.608], [2.725, 3.782, 12.883], [2.824, 0.157, 23.574], [5.147, 5.488, 19.505], [10.469, 1.912, 21.561], [2.497, 8.907, 21.76], [0.784, 2.023, 17.808], [9.22, 5.407, 23.148], [6.632, 3.657, 22.052], [5.217, 1.912, 21.568], [5.054, 9.24, 16.249], [3.791, 0.026, 19.49], [2.823, 7.157, 23.573], [10.471, 9.062, 19.445], [2.496, 5.407, 21.761], [5.425, 4.873, 15.638], [2.416, 7.618, 14.623], [3.848, 8.588, 17.729], [5.564, 1.674, 16.116], [10.106, 1.576, 13.89], [7.413, 3.479, 18.48], [5.962, 2.383, 17.777], [2.404, 10.455, 14.398], [2.003, 3.626, 18.017], [4.142, 0.576, 16.775], [3.766, 9.086, 14.697], [9.164, 6.051, 18.426], [3.708, 4.986, 16.181], [3.658, 5.244, 18.201], [10.323, 5.145, 19.621], [9.432, 10.44, 16.414], [1.276, 9.026, 17.874], [0.346, 9.277, 16.015], [6.51, 6.336, 13.751], [2.832, 6.661, 16.173]]}, "structure_after_r2SCAN": {"cell_angstrom": [10.5, 10.5, 29.0], "elements": "O O Si Si O O O O O Si O O O Si Si Si O O Si O Si O O Si O Si O Si O O O O O O O Si Si O Si O Si Si Si O O O Si Si O Si O O O O Si O O Si O O O O O O Si O O O O O Si O Hf O O O O Hf Hf Hf O O O O O Hf O Hf O Hf O O O O Hf Hf O O Hf O O O Hf Hf Hf O O O O Hf O O Hf O O Hf Hf O O O O O O O O Hf O Hf O O O O Hf O O O Hf Hf O Hf O O Hf O O Ga O Ga O Ga O Ga Ga O O O Ga O Ga O O Ga O O", "tags": "01011100010100111110101100111011011000000010000101000001101110110101001122121222111121212111222212121112122211222112112212211112111212212221121211111111111111111111", "positions_angstrom": [[4.548, 9.423, 6.465], [9.915, 3.56, 9.453], [1.286, 8.733, 9.074], [0.345, 2.335, 9.993], [5.31, 2.084, 14.097], [3.997, 2.071, 11.238], [8.358, 1.677, 8.635], [8.595, 7.397, 7.929], [8.01, 4.345, 7.74], [4.688, 5.484, 10.216], [7.079, 8.586, 5.976], [9.887, 1.558, 11.042], [4.397, 6.359, 8.852], [4.321, 5.8, 7.356], [6.79, 2.537, 13.569], [2.64, 2.428, 12.026], [9.016, 8.712, 10.152], [8.508, 5.517, 12.523], [9.79, 6.046, 11.673], [0.946, 1.65, 8.617], [9.38, 7.366, 9.303], [2.76, 8.645, 8.387], [5.968, 1.436, 9.862], [6.151, 6.211, 15.13], [8.089, 6.135, 5.749], [7.242, 4.876, 6.396], [7.646, 1.521, 12.598], [4.652, 2.397, 9.815], [2.226, 1.171, 12.895], [6.336, 0.711, 5.493], [6.281, 0.273, 15.964], [3.291, 5.588, 11.032], [6.229, 2.314, 7.533], [7.658, 2.732, 14.941], [5.742, 7.59, 15.928], [0.662, 1.818, 7.006], [0.393, 9.435, 6.399], [3.767, 2.085, 8.467], [6.037, 2.273, 5.935], [2.039, 2.406, 6.431], [8.977, 3.139, 8.204], [6.831, 1.205, 8.533], [10.094, 8.985, 11.353], [0.237, 0.528, 6.1], [6.647, 10.227, 7.912], [4.456, 2.57, 5.794], [3.451, 2.866, 7.05], [9.228, 1.124, 12.454], [1.895, 8.942, 5.958], [2.266, 5.265, 12.258], [9.952, 2.892, 6.922], [6.951, 3.549, 5.424], [3.434, 4.455, 7.332], [9.718, 8.455, 5.806], [8.378, 7.651, 6.341], [5.021, 3.969, 9.759], [1.62, 2.798, 10.82], [3.227, 8.516, 6.813], [9.452, 10.013, 12.404], [0.673, 5.216, 11.85], [2.348, 3.712, 16.086], [3.613, 6.975, 6.485], [6.527, 3.899, 12.718], [6.02, 5.922, 11.078], [6.135, 9.835, 6.415], [9.088, 6.063, 10.199], [0.512, 7.299, 9.251], [10.221, 7.555, 12.124], [0.296, 9.447, 8.012], [5.799, 5.492, 6.789], [6.873, 5.434, 12.388], [1.029, 9.388, 10.578], [0.879, 0.364, 21.824], [4.714, 9.118, 21.345], [-0.335, 7.618, 15.794], [-0.49, 0.367, 23.297], [0.579, 7.452, 19.65], [8.716, 2.113, 22.924], [0.878, 7.364, 21.823], [8.716, 9.112, 22.927], [7.608, 6.068, 15.909], [8.191, 2.209, 17.577], [5.888, 0.409, 19.661], [3.414, 7.379, 19.567], [4.759, 7.366, 23.303], [7.066, 7.274, 17.729], [7.57, 0.363, 23.352], [4.558, 1.941, 19.24], [1.991, 2.114, 21.54], [2.052, 7.278, 18.049], [9.983, 4.129, 15.64], [0.963, 9.103, 14.141], [-0.489, 7.366, 23.297], [7.57, 3.864, 23.351], [3.463, 9.112, 22.928], [6.127, 7.364, 21.829], [6.209, 5.398, 17.956], [9.963, 5.619, 21.34], [9.476, 2.238, 15.613], [7.239, 2.114, 21.541], [2.773, 2.541, 18.576], [8.486, 8.763, 18.021], [9.614, 5.886, 16.352], [0.878, 3.864, 21.823], [4.574, 9.123, 19.256], [7.57, 7.363, 23.354], [4.759, 0.365, 23.302], [7.239, 5.615, 21.54], [2.551, 6.346, 13.406], [1.975, 0.757, 17.736], [7.241, 9.113, 21.541], [4.759, 3.865, 23.303], [3.463, 5.613, 22.929], [0.646, 5.545, 17.797], [0.61, 3.846, 19.694], [3.464, 2.112, 22.93], [7.594, 10.617, 17.574], [6.006, 7.335, 19.61], [9.964, 9.118, 21.34], [4.713, 5.618, 21.346], [0.708, 0.47, 19.61], [-0.49, 3.865, 23.295], [2.318, 3.864, 23.351], [6.031, 9.151, 17.822], [1.248, 0.508, 15.812], [9.672, 2.183, 19.202], [5.595, 3.78, 19.754], [6.128, 0.363, 21.83], [8.717, 0.39, 19.317], [8.505, 3.898, 19.395], [2.701, 3.818, 12.866], [2.318, 0.363, 23.352], [4.713, 5.683, 19.281], [9.963, 2.118, 21.338], [1.992, 9.114, 21.537], [0.383, 2.231, 17.551], [8.715, 5.613, 22.925], [6.127, 3.864, 21.829], [4.712, 2.119, 21.345], [4.736, 9.427, 16.045], [3.369, 0.214, 19.239], [2.318, 7.363, 23.35], [10.062, 9.26, 19.216], [1.991, 5.614, 21.539], [5.036, 5.09, 15.398], [2.193, 7.768, 14.4], [3.499, 8.754, 17.496], [5.219, 1.859, 15.873], [9.964, 1.678, 13.786], [7.002, 3.682, 18.243], [5.584, 2.579, 17.547], [2.127, 10.578, 14.239], [1.642, 3.853, 17.779], [3.797, 0.768, 16.56], [3.498, 9.226, 14.485], [8.762, 6.251, 18.234], [3.306, 5.185, 15.9], [3.238, 5.408, 17.992], [9.886, 5.326, 19.403], [9.121, 10.609, 16.228], [0.911, 9.204, 17.672], [0.007, 9.427, 15.785], [6.359, 6.442, 13.566], [2.431, 6.852, 16.006]]}, "run_times": ["melt and quench of 2 cells with the learned potential PET-MAD, 64 runs (164 atoms): 2,658 to 6,344 s each on 4 vCPUs (AMD EPYC, Intel Xeon).", "r²SCAN relaxation, 128 runs (164 atoms): 89 to 1,094 s each on 16 vCPUs (AMD EPYC, Intel Xeon).", "HSE06 single point, 4 runs (164 atoms): 358 to 728 s each on 16 vCPUs (AMD EPYC, Intel Xeon)."]}